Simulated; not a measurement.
{"formula": "Zr2Fe", "space_group": "I4/mcm", "property": "magnetic ground state among collinear orders", "method": {"name": "r²SCAN", "program": "dft", "known_error": "On metals of V to Ni other than oxides and halides in our tests, it told rightly whether a magnet has a net moment or is an antiferromagnet in 82 of 96, made strong magnets' net moments 14% too large on average, and gave moments to 13 of 22 that have no magnetic order."}, "notes": ["The moments are spins alone, and a site's is that within a sphere whose radius is about 0.4 of its atom's shortest bond.", "Moments that are too large can reverse the polarisation's sign, as they do in iron.", "r²SCAN puts the magnetic metals Cr, Fe and Co too low in energy beside many of their compounds, so one that has been made can seem unstable, most of all where that element is among its competing phases.", "In our tests r²SCAN made most magnetic metals' net moments too large, a few by over half. A weak moment can be several times too large, and even a large one may not be real."], "caution": "Some of these results are doubtful; see the notes after them.", "structure": {"cell": {"a": 6.626, "c": 5.196}, "sites": [["Zr", "8h", 0.1642, 0.6642, 0], ["Fe", "4a", 0, 0, 0.25]], "relaxed_in": "r²SCAN", "starting_structure": "a measured one from the Crystallography Open Database"}, "values": {"magnetic_order": "ferromagnetic", "kind_of_order_is_decided_in_this_method": true, "net_moment_μB_per_formula_unit": 1.55, "magnetisation_T": 0.32, "site_moments_μB": {"Zr": -0.18, "Fe": 2.26}, "spin_polarisation_at_fermi_level_percent": -29, "list_of_orders": [{"order": "parallel spins", "energy_meV_per_magnetic_atom": 0}, {"order": "spins opposed in none of the Fe–Fe pairs at 2.60 Å and 1/4 at 4.69 Å", "energy_meV_per_magnetic_atom": 15.8}, {"order": "spins opposed in none of the Fe–Fe pairs at 2.60 Å and all at 4.69 Å", "energy_meV_per_magnetic_atom": 29}, {"order": "spins opposed in none of the Fe–Fe pairs at 2.60 Å and half at 4.69 Å", "energy_meV_per_magnetic_atom": 32}, {"order": "spins opposed in all of the Fe–Fe pairs at 2.60 Å and half at 4.69 Å", "energy_meV_per_magnetic_atom": 129}]}, "ground_state": {"method": "r²SCAN", "program": "dft", "energy_above_hull_meV_per_atom": 112}, "notes_on_the_results": {"notes": ["By their coarse meshes of k-points, the list's energies can be several meV off.", "The polarisation is averaged over about 0.1 eV, and is negative since it favours the minority spin.", "Its cell's c ends 7% shorter than in the measured structure from which it began, which is beyond the usual error.", "This is the lowest state found from 21 collinear starts. The list's distances and energies, per Fe, are from rougher runs with fewer k-points, on the structure relaxed from parallel spins. With the two compared states relaxed and with the full k-points, the best other state of short period lies 21 meV per Fe higher. An order that turns over less often, as with two layers up and two down, lies closer to parallel spins, at +9.9 meV per Fe with the full k-points, but isn't counted as the best other state. The list leaves out further states, from +94 up."]}}